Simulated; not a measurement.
{"formula": "In2Te3", "space_group": "C2/m", "property": "relaxed structure and formation energy", "method": {"name": "r²SCAN+rVV10", "program": "dft", "known_error": "On layered crystals in our tests, it missed measured formation enthalpies by 0.08 eV per atom and volumes by 1.9% on average. Its competing phases and elements may have used any of our builds. Put on one zero, their energies agreed within 0.13 meV per atom in nine of ten, but about one magnetic run in fifty ended in another state."}, "notes": ["The values with spin–orbit coupling rest on a further run, with no atom moved. All the others leave it out.", "The hull is built from a list of measured and predicted phases of these elements, in the same method. Most of those were relaxed by a learned potential and then loosely by DFT, which in a few left the potential's cell as it was.", "A label such as In1 counts that element's sites, in the structure's order.", "The formation energy is relative to fcc In and trigonal Te.", "Without spin–orbit coupling, a narrow gap in r²SCAN+rVV10 of a compound of Sb, Te, Hg or Tl can be too wide as well as too narrow."], "structure": {"cell": {"a": 15.112, "b": 4.231, "c": 11.282, "beta": 98.32}, "sites": [["In", "4i", 0.1606, 0, 0.4167], ["In", "4i", 0.3292, 0, 0.9351], ["Te", "4i", 0.1372, 0, 0.8976], ["Te", "4i", 0.3464, 0, 0.3999], ["Te", "4i", 0.4236, 0, 0.745]], "relaxed_in": "r²SCAN+rVV10", "before_relaxation": {"source": "a calculated one from the Open Quantum Materials Database", "space_group": "C2/m", "cell": {"a": 15.59, "b": 4.274, "c": 11.144, "beta": 96.58}, "sites": [["In", "4i", 0.1611, 0, 0.4221], ["In", "4i", 0.3291, 0, 0.9323], ["Te", "4i", 0.1415, 0, 0.8973], ["Te", "4i", 0.3407, 0, 0.3891], ["Te", "4i", 0.4248, 0, 0.7368]]}}, "values": {"formation_energy_eV_per_atom": -0.371, "energy_above_hull_meV_per_atom": 49, "cohesive_energy_eV_per_atom": 2.93, "band_gap_eV": 0.96, "gap_is_direct": false, "least_direct_gap_eV": 1.05, "density_g_per_cm3": 5.7, "volume_Å3_per_atom": 35.69, "magnetic_order": "none", "formation_energy_with_spin_orbit_eV_per_atom": -0.368, "band_gap_with_spin_orbit_eV": 0.86, "least_direct_gap_with_spin_orbit_eV": 1.01, "dimensions_of_bonding": 2, "is_polar": false, "nearest_neighbours_Å": {"In–Te": 2.74}, "neighbours": {"In1": "5 Te (1 at 2.84, 2 at 2.96 and 2 at 2.97 Å) [InTe₅ square pyramid]", "In2": "4 Te (1 at 2.74, 2 at 2.83 and 1 at 2.87 Å) [InTe₄ tetrahedron, angles 97 to 121°]", "Te1": "3 In (2 at 2.83 and 1 at 2.87 Å)", "Te2": "3 In (1 at 2.84 and 2 at 2.97 Å)", "Te3": "3 In (1 at 2.74 and 2 at 2.96 Å)"}, "shortest_distances_of_other_pairs_Å": {"In–In": 3.66}, "lowest_mixture_of_other_formulas": [{"formula": "In7Te10", "space_group": "R32", "share_of_atoms": 0.907, "formation_energy_eV_per_atom": -0.424, "structure_is_from": "the Materials Project"}, {"formula": "In2Te5", "space_group": "I4/m", "share_of_atoms": 0.093, "formation_energy_eV_per_atom": -0.309, "structure_is_by_analogy": true}], "energy_above_that_mixture_meV_per_atom": 43}, "measured": ["Measured on In2Te3 (F-43m): band gap 1.04 eV (298 K, indirect).", "Measured on In2Te3 (α, F-43m): band gap 1.2 eV (0 K).", "Measured on In2Te3 (α, F-43m): band gap 1.1 eV (298 K).", "Measured on In2Te3 (F-43m): cohesive energy 2.72 eV per atom (heats of formation).", "Measured on In2Te3 (F-43m): density 5.75 g/cm³.", "Measured on In2Te3 (β, sphalerite, F-43m): density 5.73 g/cm³.", "Measured on In2Te3 (F-43m): formation enthalpy -192 kJ/mol.", "Measured on In2Te3 (F-43m): formation enthalpy -45.8 kcal/mol (298 K).", "Measured on In2Te3 (ZnS type, F-43m): formation enthalpy -199 kJ/mol (298 K).", "Measured on In2Te3 (F-43m): smallest direct gap 1.14 eV (298 K).", "Measured on In2Te3 (F-43m): volume 35.18 Å³/atom (diffraction)."], "notes_on_the_results": {"notes": ["DFT reaches this structure both by itself and after a learned potential has taken the relaxation's first steps. No distortion of lower symmetry was looked for, except any that an order of spins or orbitals brings, so the crystal may be unstable against one.", "Through its 5 Te, In1 shares edges with 4 In, and corners with 2 In (In–Te–In 105°). Through its 4 Te, In2 shares edges with 2 In, and corners with 4 In (In–Te–In 97 to 105°).", "The strongest bonds, judged by their lengths, form layers, and the shortest contact between those is Te–Te at 4.03 Å.", "The crystal lies 49 meV per atom above another structure of this formula, one from our own calculations in space group Cc. That structure has a formation energy of −0.420 eV per atom and 36.0 Å³ per atom, and is listed with 10 atoms in its primitive cell. On its own mesh of k-points, that structure's gap is 1.0 eV in r²SCAN+rVV10 (a full calculation, which looks between those k-points, may find it up to 1 eV narrower, or closed).", "No moments survive from a start with parallel spins.", "The band gap is indirect, from a point near k = (0, 0.13, 0) to a point near k = (0.14, 0, 0.02). At their nearest, the two edges' k-points lie 0.20 Å⁻¹ apart. The least direct gap lies at the zone-boundary point k = (1, 0, −0.5). Here k is in the reciprocal axes of the conventional cell."]}, "run_times": {"relaxation_and_ground_state": ["The learned potential PET-MAD, first guess at the structure, which DFT may not use (10 atoms): 15 s on 4 vCPUs (AMD EPYC).", "r²SCAN+rVV10 single point, 3 runs (10 atoms): from 13 s (40 k-points) to 22 s (36 k-points, spin-polarised) on 4 vCPUs (AMD EPYC), summing to 53 s.", "r²SCAN+rVV10 relaxation, 3 runs (10 atoms): from 7 s (120 k-points, 2 steps) to 18 s (60 k-points, 9 steps) on 16 vCPUs (AMD EPYC), summing to 35 s.", "r²SCAN+rVV10 single point with band energies, 3 runs (10 atoms, 80 k-points): from 5 s (bands at 22 k-points) to 16 s (bands at 148 k-points) on 16 vCPUs (AMD EPYC), summing to 32 s.", "r²SCAN+rVV10+SOC single point with band energies (10 atoms, 40 k-points, bands at 10 k-points): 14 s on 16 vCPUs (AMD EPYC).", "Together these used 26 vCPU-minutes."]}}